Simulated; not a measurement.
{"formula": "CsBaCr3F12", "space_group": "C2/c", "property": "band gap", "method": {"name": "HSE06, without phonons or spin–orbit coupling", "program": "dft", "known_error": "In our tests on 44 magnetic insulators of 3d metals, HSE06 missed the measured gap, mostly an edge of absorption, by 0.7 eV on average, and was usually too wide."}, "notes": ["The least direct gap is taken within one spin.", "Excitations within a partly filled d shell can absorb light far below this gap.", "Coordinates of k are in the reciprocal axes of the conventional cell.", "The remaining notes are on the crystal's structure and ground state.", "r²SCAN+U can choose the wrong magnetic order, or give one to a crystal that really has none."], "caution": "The crystal's structure or ground state is in some doubt; see the notes after the results.", "values": {"band_gap_eV": 5.0, "gap_type": "between opposite spins", "valence_top_at": "Γ", "conduction_bottom_at": "zone-boundary point k = (1, 0, 0)", "least_direct_gap_eV": 5.05, "least_direct_gap_at": "Γ", "sizes_of_the_largest_moments_within_atomic_spheres_μB": {"Cr": 2.39}}, "structure": {"cell": {"a": 17.181, "b": 9.883, "c": 14.988, "beta": 124.3}, "sites": [["Cs", "8f", 0.113, 0.1099, 0.4645], ["Ba", "8f", 0.1295, 0.3703, 0.0011], ["Cr", "8f", 0.0935, 0.1836, 0.7268], ["Cr", "8f", 0.0986, 0.4471, 0.2364], ["Cr", "8f", 0.2219, 0.1319, 0.2701], ["F", "4e", 0, 0.3901, 0.25], ["F", "4e", 0, 0.8765, 0.25], ["F", "8f", 0.0031, 0.1655, 0.5784], ["F", "8f", 0.0199, 0.4126, 0.0863], ["F", "8f", 0.0496, 0.3694, 0.7053], ["F", "8f", 0.1247, 0.0034, 0.2356], ["F", "8f", 0.1396, 0.2635, 0.2684], ["F", "8f", 0.1702, 0.1561, 0.1235], ["F", "8f", 0.1741, 0.4925, 0.3824], ["F", "8f", 0.1786, 0.2022, 0.8791], ["F", "8f", 0.1837, 0.2342, 0.6957], ["F", "8f", 0.197, 0.4861, 0.2155], ["F", "8f", 0.2237, 0.3939, 0.5817]], "relaxed_in": "r²SCAN+U (U = 1 eV on Cr)", "starting_structure": "a measured one from the Crystallography Open Database"}, "ground_state": {"method": "r²SCAN+U", "program": "dft", "energy_above_hull_meV_per_atom": 1, "band_gap_eV": 3.2, "magnetic_order": "ferrimagnetic", "kind_of_order_is_decided_in_this_method": false}, "notes_on_the_results": {"notes": ["The valence top is in the spin of the negative moments, and the conduction bottom in the other.", "The remaining notes are on the crystal's structure and ground state.", "The magnetic order is undecided, since the lowest states are too close to rank with confidence. Its opposed Cr moments are equal, as in an antiferromagnet, and it counts as ferrimagnetic only because no symmetry relates their sites.", "In its magnetic order, a distortion shifts atoms by up to 0.01 Å, which is averaged out in the structure that is given."]}, "run_times": {"this_property": ["HSE06 single point with band energies (68 atoms, 6 k-points, bands at 2 k-points, spin-polarised): 68 s on 32 vCPUs (AMD EPYC)."]}}